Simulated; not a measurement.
{"subject": "4H-SiC with P on 2.08% of the C sites (1.0×10²¹ cm⁻³)", "series": ["Dopants on 2.08% of the C sites of 4H-SiC (1.0×10²¹ cm⁻³)", "P on C in 4H-SiC"], "host": {"name": "4H-SiC", "space_group": "P6_3mc", "conventional_vectors_ang": {"a": [1.539, -2.665, 0.0], "b": [-3.078, 0.0, 0.0], "c": [0.0, 0.0, -10.077]}, "about": "Its lattice was relaxed beforehand in our DFT code, with r²SCAN.", "conduction_edge_at": "M", "valence_edge_at": "Γ"}, "cell": {"about": "One neutral dopant in a periodic cell with the undoped lattice, so the dopants form an ordered array, all of them substitutional, with no pairs, clusters or compensating defects. It doesn't show whether so much can be dissolved, or how much of it would be active in a real sample. In particular, one neutral dopant can't form a negative DX centre by taking another's electron.", "formula": "Si48C47P", "nearest_dopants_apart_ang": 10.1, "vectors_ang": [[0.0, 0.0, -10.077], [-9.233, -5.331, 0.0], [-9.233, 5.331, 0.0]]}, "structure": {"method": "r²SCAN in VASP 6.6.1 (our patched build), on a k-mesh of 3×3×3, through Γ, with our own optimiser. PBEsol first relaxed 12 starts with no symmetry in a cell of 72 atoms: the dopant on each of the 2 distinct sites, and on the best one or two, with its neighbours moved out or in, with a bond broken in either of two ways, and shaken. r²SCAN then relaxed the lowest few there, each with the symmetry that it nearly had, and the best once more with no symmetry and a bond stretched. The lowest, and up to three others that might be lower at this concentration, were then relaxed in this cell. A form with less symmetry is taken only if it's lower by about 0.03 eV. In r²SCAN, a dopant whose valence differs from the replaced atom's began with a moment, and unless one is given lost it, or was lower without it. A hybrid's own relaxation, which wasn't run, might trap a carrier that this leaves free.", "site": "C 2b, beside 4 Si (hexagonal)", "point_group": "3m", "keeps_the_site's_symmetry": true, "dopant's_move_ang": 0.0, "bonds_ang": ["Si 2.145", "Si 2.145", "Si 2.145", "Si 2.157"], "the_replaced_atom's_bonds_ang": ["Si 1.883", "Si 1.883", "Si 1.883", "Si 1.895"], "atoms_near_the_dopant_ang": ["P 0.000 0.000 0.000", "Si 1.753 1.012 0.711", "Si -1.753 1.012 0.711", "Si 0.000 -2.024 0.711", "Si 0.000 0.000 -2.157", "C -3.128 0.002 -0.006", "C 1.562 -2.710 -0.006", "C -1.562 -2.710 -0.006", "C 1.566 2.708 -0.006", "C -1.566 2.708 -0.006", "C 3.128 0.002 -0.006", "C 1.566 0.904 2.554", "C -1.566 0.904 2.554", "C 0.000 -1.808 2.554", "C 1.566 0.904 -2.577", "C -1.566 0.904 -2.577", "C 0.000 -1.808 -2.577", "Si 3.080 -1.778 0.626", "Si -3.080 -1.778 0.626", "Si 0.000 3.556 0.626", "Si 1.547 -0.893 3.143", "Si -1.547 -0.893 3.143", "Si 0.000 1.787 3.143", "Si 1.540 -2.676 -1.907", "Si -1.540 -2.676 -1.907", "Si 3.087 0.004 -1.907", "Si -3.087 0.004 -1.907", "Si 1.547 2.671 -1.907", "Si -1.547 2.671 -1.907"], "other_forms": [{"energy_over_it_eV": 0.02, "site": "C 2a, beside 4 Si (quasi-cubic)", "point_group": "3m", "keeps_the_site's_symmetry": true, "dopant's_move_ang": 0.02, "bonds_ang": ["Si 2.147", "Si 2.147", "Si 2.147", "Si 2.148"]}], "notes": ["Another site or form lies close, and the other methods might prefer it."]}, "lattice_strain": {"method": "r²SCAN in VASP 6.6.1 (our patched build): the doped cell's stress, less the undoped cell's and corrected for the plane waves' cutoff and the forces left on its atoms, over the host's stiffness. This is the strain that would free the cell, to first order, averaged over the dopant's orientations. It includes the free carriers' own effect. The bands below are at the undoped lattice, and the gap's further change is the undoped host's under this strain, in r²SCAN.", "known_error": "Against measured lattices, for 17 dopants in Si, Ge, diamond, GaAs, GaSb and two oxides, the median error in the strain over the dopants' density was 0.25 Å³, or 9%, with every sign right, which passed our check. In those oxides, Nb's in SrTiO₃ was 1% too large, and Sn's in In₂O₃ 37% too small. It has no layered host.", "mean_linear_strain_percent": 0.417, "by_axis_percent": {"across c": 0.405, "along c": 0.44}, "linear_strain_over_the_dopants'_density_ang3": 4.13, "gap's_further_change_eV": -0.008}, "bands": {"method": "Each method is a self-consistent run in VASP 6.6.1 (our patched build) on the structure above, with a Gaussian smearing of 0.08 eV and no spin–orbit coupling. Our own script unfolds its orbitals by projecting them on the host's Bloch states. A doped cell's band edge is where most of the weight of the host's edge state has gone, so the dopant's own states may lie in the gap beyond it. Where the dopant splits degenerate states, an edge or valley is the mean of those that fold onto one k-point of the cell. Changes are from the same cell with no dopant, and an edge's own shift is against the mean potential at the cores of the host's atoms beyond the dopant's neighbours. A share on an atom is that of the weight within all the atoms' spheres. Carriers count as free where over half of their orbital (or 35%, if that gives a whole number of them) lies on the host's few states nearest the edge, or nearly all on its nearest dozen, and the edge itself holds some. Two filled orbitals that share one such state evenly count as one. The plane waves reach 430 eV, with the PAW files C_GW, P_GW and Si_GW. The undoped host's Fermi surface for that many carriers comes from fine k-meshes of its primitive cell, in the same method, at 0 K, and gives the rigid bands' values. The unfolded band's shift and slope at 2 pairs of k-points then give the values with the dopant, and those with the same carriers in a uniform background in its place. Those points lie away from the array's Bragg planes, on HSE06's surface for the nearest of 0.5, 1, 2 or 3 carriers in the cell. An ordered array also slows an orbital just by mixing in the host's states that it folds nearby, as a random alloy wouldn't. So the slope is divided by that which the same mixture of up to 14 of the nearest would have in the rigid bands. The Fermi level and the edges keep the array's repulsion between those states, except among nearly level ones, whose mean is taken. The optical mass is ne²/ε₀ωp², with ωp unscreened, so a measured plasma edge lies lower by about √ε∞. It has no enhancement by phonons. None of these functionals has the carriers' dynamical screening, which narrows a real doped crystal's gap, and only the hybrid has part of their exchange. The array folds host states near the conduction edge onto each other, and the dopant's self-consistent potential mixes them. The scattering potential is the root-mean-square matrix element between those that first become nearly level, about 0.00 eV from the edge and 1.18 Å⁻¹ apart, times the cell's volume. Where a second band is nearly level at the same wavevector, the mean includes the element with it too, which may be zero by symmetry. In the Born approximation the rate of scattering between them goes as its square. It isn't a mobility, and says nothing of scattering between other states. It's left out where the dopant mixes them strongly with further levels.", "known_error": "The masses missed our check against measured plasma energies: for 10 pairs of host and dopant, HSE06's median error was 32%, and the meta-GGAs' 19 to 34%. In HSE06, Mo in In₂O₃ got no mass, and counts as a miss. P in Ge was within 1%, Sn in In₂O₃ about 10% too light, C in GaAs 45% too heavy, and Nb in SrTiO₃ 65% too light. Two labs' masses for Al in ZnO themselves differ by a factor of 1.8. The rise of the absorption edge, or of the Fermi level over the valence edge, missed our check: for 10 donors in oxides and GaN, HSE06's was always above the measured one, by a median of 0.24 eV, or 82%, and the meta-GGAs' by 0.23 to 0.29 eV. It had the right order in 39 of the 41 pairs of one lab's samples that differ by over 0.05 eV. The gap's narrowing by carriers missed our check: for Si in β-Ga₂O₃ and Zn in GaAs, HSE06 gave only about 12% of that inferred from measurements, and the meta-GGAs about 5%. In our tests on F in ZnO and Al in Si, a cutoff of 620 eV with finer grids moved the meta-GGAs' change of gap, Fermi level and mass by at most 1%. For Al in 54 atoms of Si, a finer k-mesh moved HSE06's by 3%, 1% and under 1%. The array's shape matters. For 147 dopants in two shapes of cell, scaled to one concentration, r²SCAN's change of gap differed by a median of 0.012 eV (28% of it), and for one in ten by over 0.04 eV, or more than its own size. Between two shapes of cell, for 120 donors and acceptors in r²SCAN, the dopant's effect on the Fermi level differed by a median of 0.006 eV (2% of its depth), and for one in ten by over 0.04 eV (9%). Its effect on the mass differed by under 4% of the mass for nine in ten.", "HSE06, a screened hybrid": {"k_mesh": "2×2×2, shifted off Γ", "spin": "It was run without spin.", "outcome": "Each dopant gives 1 free electron to the host's conduction band, or 1.0×10²¹ cm⁻³.", "undoped_gap_eV": 3.136, "gap_change_eV": -0.111, "conduction_edge": {"shift_eV": -0.119, "weight_kept_percent": 99, "on_the_dopant_percent": 2.3, "split_between": [{"shift_eV": -0.323, "weight_percent": 27}, {"shift_eV": -0.045, "weight_percent": 73}]}, "valence_edge": {"shift_eV": -0.008, "weight_kept_percent": 99, "on_the_dopant_percent": 2.7}, "free_electrons": {"with_the_dopant": {"fermi_level_above_the_conduction_edge_eV": 0.311, "fermi_level_above_the_valence_edge_eV": 3.336, "optical_mass_in_electron_masses": 0.428, "unscreened_plasma_energy_eV": 1.8}, "undoped_in_a_uniform_background": {"gap_change_eV": -0.034, "fermi_level_above_the_conduction_edge_eV": 0.334, "optical_mass_in_electron_masses": 0.415, "unscreened_plasma_energy_eV": 1.83}, "undoped_with_rigid_bands": {"fermi_level_above_the_conduction_edge_eV": 0.329, "optical_mass_in_electron_masses": 0.42, "optical_mass_by_axis": {"across c": 0.363, "along c": 0.612}, "unscreened_plasma_energy_eV": 1.82, "states_at_the_fermi_level_per_eV_cm3": 6.5e+21}}, "band_at_the_fermi_surface": {"slope_over_the_undoped_band's": 0.98, "at_each_pair_of_k_points": [0.94, 1.01], "with_only_the_seven_nearest_put_down_to_the_array": 0.98, "with_the_array's_own_slowing": 0.98, "weight_kept_percent": 97, "on_the_dopant_percent": 2.7, "mostly_in_its_shell": "p", "on_the_replaced_atom_when_undoped_percent": 0.4}, "scattering_potential_for_electrons_eV_ang3": 55.0}, "r²SCAN, a meta-GGA": {"k_mesh": "5×5×5, through Γ", "spin": "It was run without spin.", "outcome": "Each dopant gives 1 free electron to the host's conduction band, or 1.0×10²¹ cm⁻³.", "undoped_gap_eV": 2.605, "gap_change_eV": -0.087, "conduction_edge": {"shift_eV": -0.097, "weight_kept_percent": 99, "on_the_dopant_percent": 2.3, "split_between": [{"shift_eV": -0.258, "weight_percent": 28}, {"shift_eV": -0.033, "weight_percent": 71}]}, "valence_edge": {"shift_eV": -0.01, "weight_kept_percent": 99, "on_the_dopant_percent": 2.6}, "free_electrons": {"with_the_dopant": {"fermi_level_above_the_conduction_edge_eV": 0.312, "fermi_level_above_the_valence_edge_eV": 2.83, "optical_mass_in_electron_masses": 0.441, "unscreened_plasma_energy_eV": 1.78}, "undoped_in_a_uniform_background": {"gap_change_eV": -0.009, "fermi_level_above_the_conduction_edge_eV": 0.332, "optical_mass_in_electron_masses": 0.428, "unscreened_plasma_energy_eV": 1.8}, "undoped_with_rigid_bands": {"fermi_level_above_the_conduction_edge_eV": 0.331, "optical_mass_in_electron_masses": 0.428, "optical_mass_by_axis": {"across c": 0.373, "along c": 0.609}, "unscreened_plasma_energy_eV": 1.8, "states_at_the_fermi_level_per_eV_cm3": 6.6e+21}, "rigid_bands'_change_with_spin_orbit_coupling": {"fermi_level's_depth_eV": 0.0, "optical_mass_percent": 0}}, "band_at_the_fermi_surface": {"slope_over_the_undoped_band's": 0.97, "at_each_pair_of_k_points": [0.93, 1.0], "with_only_the_seven_nearest_put_down_to_the_array": 0.97, "with_the_array's_own_slowing": 0.97, "weight_kept_percent": 97, "on_the_dopant_percent": 2.7, "mostly_in_its_shell": "p", "on_the_replaced_atom_when_undoped_percent": 0.4}, "scattering_potential_for_electrons_eV_ang3": 45.0}, "TASK, a meta-GGA made for band gaps": {"k_mesh": "5×5×5, through Γ", "spin": "It was run without spin.", "outcome": "Each dopant gives 1 free electron to the host's conduction band, or 1.0×10²¹ cm⁻³.", "undoped_gap_eV": 2.954, "gap_change_eV": -0.114, "conduction_edge": {"shift_eV": -0.121, "weight_kept_percent": 99, "on_the_dopant_percent": 2.5, "split_between": [{"shift_eV": -0.309, "weight_percent": 29}, {"shift_eV": -0.047, "weight_percent": 66}]}, "valence_edge": {"shift_eV": -0.007, "weight_kept_percent": 99, "on_the_dopant_percent": 2.7}, "free_electrons": {"with_the_dopant": {"fermi_level_above_the_conduction_edge_eV": 0.358, "fermi_level_above_the_valence_edge_eV": 3.198, "optical_mass_in_electron_masses": 0.424, "unscreened_plasma_energy_eV": 1.81}, "undoped_in_a_uniform_background": {"gap_change_eV": -0.026, "fermi_level_above_the_conduction_edge_eV": 0.382, "optical_mass_in_electron_masses": 0.416, "unscreened_plasma_energy_eV": 1.83}, "undoped_with_rigid_bands": {"fermi_level_above_the_conduction_edge_eV": 0.38, "optical_mass_in_electron_masses": 0.415, "optical_mass_by_axis": {"across c": 0.37, "along c": 0.55}, "unscreened_plasma_energy_eV": 1.83, "states_at_the_fermi_level_per_eV_cm3": 6.1e+21}}, "band_at_the_fermi_surface": {"slope_over_the_undoped_band's": 0.98, "at_each_pair_of_k_points": [0.94, 1.01], "with_only_the_seven_nearest_put_down_to_the_array": 0.98, "with_the_array's_own_slowing": 0.98, "weight_kept_percent": 97, "on_the_dopant_percent": 2.7, "mostly_in_its_shell": "p", "on_the_replaced_atom_when_undoped_percent": 0.4}, "scattering_potential_for_electrons_eV_ang3": 54.0}, "LAK, a meta-GGA made for gaps and bonding": {"k_mesh": "5×5×5, through Γ", "spin": "It was run without spin.", "outcome": "Each dopant gives 1 free electron to the host's conduction band, or 1.0×10²¹ cm⁻³.", "undoped_gap_eV": 3.008, "gap_change_eV": -0.115, "conduction_edge": {"shift_eV": -0.123, "weight_kept_percent": 99, "on_the_dopant_percent": 2.5, "split_between": [{"shift_eV": -0.332, "weight_percent": 27}, {"shift_eV": -0.046, "weight_percent": 72}]}, "valence_edge": {"shift_eV": -0.008, "weight_kept_percent": 99, "on_the_dopant_percent": 2.6}, "free_electrons": {"with_the_dopant": {"fermi_level_above_the_conduction_edge_eV": 0.301, "fermi_level_above_the_valence_edge_eV": 3.194, "optical_mass_in_electron_masses": 0.457, "unscreened_plasma_energy_eV": 1.74}, "undoped_in_a_uniform_background": {"gap_change_eV": -0.025, "fermi_level_above_the_conduction_edge_eV": 0.326, "optical_mass_in_electron_masses": 0.44, "unscreened_plasma_energy_eV": 1.78}, "undoped_with_rigid_bands": {"fermi_level_above_the_conduction_edge_eV": 0.324, "optical_mass_in_electron_masses": 0.442, "optical_mass_by_axis": {"across c": 0.386, "along c": 0.622}, "unscreened_plasma_energy_eV": 1.77, "states_at_the_fermi_level_per_eV_cm3": 6.7e+21}}, "band_at_the_fermi_surface": {"slope_over_the_undoped_band's": 0.97, "at_each_pair_of_k_points": [0.92, 1.0], "with_only_the_seven_nearest_put_down_to_the_array": 0.97, "with_the_array's_own_slowing": 0.97, "weight_kept_percent": 96, "on_the_dopant_percent": 2.9, "mostly_in_its_shell": "p", "on_the_replaced_atom_when_undoped_percent": 0.4}, "scattering_potential_for_electrons_eV_ang3": 57.0}, "agreement": "The methods agree on the number of free carriers. At the undoped lattice the gap narrows in HSE06, r²SCAN, TASK and LAK. Against the rigid bands', the optical mass changes by no more than 8% in HSE06, r²SCAN, TASK and LAK."}, "run_times": ["PBEsol relaxation of a doped cell in VASP, 12 runs (72 atoms): 135 to 414 s each on 8 vCPUs (AMD EPYC, Intel Xeon).", "r²SCAN relaxation of a doped cell in VASP, 3 runs (72 atoms): 551 to 1,939 s each on 32 vCPUs (AMD EPYC).", "r²SCAN relaxation of a doped cell in VASP, 2 runs (96 atoms): 1,032 to 1,505 s each on 16 vCPUs (AMD EPYC).", "r²SCAN bands of the doped cell in VASP (96 atoms): 805 s on 32 vCPUs (AMD EPYC).", "r²SCAN stress of the doped cell in VASP (96 atoms): 1,017 s on 32 vCPUs (AMD EPYC).", "r²SCAN stress of the undoped cell in VASP (96 atoms): 1,044 s on 32 vCPUs (AMD EPYC).", "r²SCAN bands of the undoped cell in VASP (96 atoms): 635 s on 32 vCPUs (AMD EPYC).", "r²SCAN bands of the undoped cell with carriers in a uniform background in VASP (96 atoms): 962 s on 32 vCPUs (AMD EPYC).", "TASK bands of the doped cell in VASP (96 atoms): 870 s on 32 vCPUs (AMD EPYC).", "TASK bands of the undoped cell in VASP (96 atoms): 754 s on 32 vCPUs (AMD EPYC).", "TASK bands of the undoped cell with carriers in a uniform background in VASP (96 atoms): 435 s on 32 vCPUs (AMD EPYC).", "LAK bands of the doped cell in VASP (96 atoms): 737 s on 32 vCPUs (Intel Xeon).", "LAK bands of the undoped cell in VASP (96 atoms): 668 s on 32 vCPUs (AMD EPYC).", "LAK bands of the undoped cell with carriers in a uniform background in VASP (96 atoms): 512 s on 32 vCPUs (AMD EPYC).", "HSE06 bands of the doped cell in VASP (96 atoms): 2,914 s on 32 vCPUs (AMD EPYC).", "HSE06 bands of the undoped cell in VASP (96 atoms): 3,834 s on 32 vCPUs (AMD EPYC).", "HSE06 bands of the undoped cell with carriers in a uniform background in VASP (96 atoms): 2,711 s on 32 vCPUs (Intel Xeon)."]}